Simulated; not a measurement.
{"formula": "Sr6Fe(CN2)2N3", "space_group": "P2_12_12", "property": "piezoelectric response", "method": {"name": "r²SCAN, from the Berry phases and stresses of strained cells, the Born charges and the vibrations at Γ, at 0 K, with those charges from Berry phases, and with the electronic permittivity in PBEsol+U (U = 3.5 eV on Fe), in its magnetic order and averaged over that order's domains", "program": "dft", "known_error": "In our tests of r²SCAN on three crystals like wurtzite, d₃₃ was 2 to 20% from the measured one, and a soft crystal's coefficients, or those whose electrons' and atoms' parts largely cancel, can be much further off; none of those tests was on a magnet."}, "notes": ["The coefficients are the independent ones of one structural domain, in Voigt's notation, with x along a and y in the plane of a and b. e is for a held strain, and d for a free crystal. Both change sign in the inverted crystal.", "The remaining notes are on the crystal's structure and ground state.", "r²SCAN can choose the wrong magnetic order, or give one to a crystal that really has none."], "caution": "Some of these results are doubtful; see the notes after them.", "structure": {"cell": {"a": 9.91, "b": 14.722, "c": 3.851}, "sites": [["Sr", "4c", 0.0712, 0.3903, 0.4457], ["Sr", "4c", 0.099, 0.8333, 0.9858], ["Sr", "4c", 0.244, 0.5572, 0.9459], ["Fe", "2a", 0, 0, 0.5181], ["C", "4c", 0.2266, 0.2195, 0.6794], ["N", "2b", 0, 0.5, 0.9384], ["N", "4c", 0.1333, 0.2484, 0.8591], ["N", "4c", 0.1681, 0.9448, 0.5221], ["N", "4c", 0.1712, 0.6922, 0.4713]], "relaxed_in": "r²SCAN", "starting_structure": "a measured one from the Crystallography Open Database"}, "values": {"largest_longitudinal_e_C_per_m2": 0.41, "largest_longitudinal_d_pC_per_N": 8.0, "largest_shear_d_pC_per_N": 18.9, "size_of_hydrostatic_d_pC_per_N": 0.0, "largest_longitudinal_g_mV_m_per_N": 57.1, "largest_thickness_coupling_k2_percent": 1.2, "largest_shear_thickness_coupling_k2_percent": 4.5, "largest_clamped_film_e31f_C_per_m2": 0.5, "largest_harvesting_figure_GPa": 1.8, "e_C_per_m2": {"e14": -0.42, "e25": -0.34, "e36": -0.31}, "d_pC_per_N": {"d14": -18.9, "d25": -12.7, "d36": -10.0}, "elastic_constants_GPa": {"C11": 122, "C12": 45.2, "C13": 36.8, "C22": 101, "C23": 36.4, "C33": 99.1, "C44": 22.0, "C55": 27.1, "C66": 31.0}}, "ground_state": {"method": "r²SCAN", "program": "dft", "energy_above_hull_meV_per_atom": 0, "magnetic_order": "antiferromagnetic", "kind_of_order_is_decided_in_this_method": false}, "notes_on_the_results": {"notes": ["Perturbation theory here doesn't take r²SCAN with spin, so the electronic permittivity, on which k² and g rest in part, is PBEsol+U's. HSE06 gave no electronic permittivity. One of its runs stopped before its end. So PBEsol stood in for HSE06, with a U of 3.5 eV on Fe. In our tests PBEsol+U's value was 8 to 34% above HSE06's in seven magnets, and 81% in one with a narrow gap, so it doesn't compare well with another crystal's in HSE06.", "The longitudinal e is largest in size along (x, y, z) = (0.58, 0.58, 0.58), at −0.41 C/m². Of that, +0.02 comes from the electrons with the atoms held, and −0.43 from the atoms' shifts.", "A plate's most nearly longitudinal thickness vibration has a coupling k² of up to 1.2%, with the plate's normal along (x, y, z) = (0.53, 0.60, 0.60). Along it, the static permittivity with the cell held is 15.3, and the stiffness against stretching is 96 GPa. A shear thickness vibration's k² is up to 4.5%, with the normal along (x, y, z) = (0.67, 0.74, 0.00). Its motion is along (x, y, z) = (0.00, 0.00, 1.00), with an e of 0.38 C/m² in size and a stiffness at zero field of 24.3 GPa. The static permittivity along that normal is 14.1.", "In a film that its substrate holds in the plane, the transverse coefficient e₃₁,f, which is the charge on its faces for a stretch in the plane, is up to 0.50 C/m² in size, with the film's normal along (x, y, z) = (0.80, 0.43, 0.42). With that normal, e₃₁,f is +0.50 C/m² for a stretch along (x, y, z) = (−0.02, −0.68, 0.73), against +0.08 for one across that. Of the +0.50, −0.01 comes from the electrons with the atoms held, and +0.51 from the atoms' shifts. The harvesting figure e₃₁,f²/ε is up to 1.8 GPa, with the normal along (x, y, z) = (0.79, 0.44, 0.42), where the film's relative permittivity is 15.8.", "In size, the largest longitudinal d is 8.0 pC/N, along (x, y, z) = (0.58, 0.58, 0.58). The largest voltage coefficient g of a plate with electrodes on its faces, which is d over the free crystal's permittivity, both along its normal, is 57.1 mV m/N, along (x, y, z) = (0.57, 0.61, 0.55). The largest shear coefficient of any cut is 18.9 pC/N in size, with the field along a, and the shear in the plane normal to the field. The crystal isn't polar, so an equal pressure on all sides gives no polarisation.", "For comparison, the crystal was relaxed again and calculated wholly in PBEsol, with a U of 3.5 eV on Fe. Its volume there is 2.4% smaller. Its gap on the k-mesh is then 1.25 eV. That gives a largest longitudinal e of 0.42 C/m² and d of 8.7 pC/N. That relaxation, and any run in PBEsol with phonons or Berry phases, count in this record's times, but not in its values.", "The remaining notes are on the crystal's structure and ground state.", "Without a U, the gap in r²SCAN of a compound with moments on an open d shell can be several times too narrow."]}, "run_times": {"this_property": ["r²SCAN finite-difference Γ-point phonons with their ground state (64 atoms, 24 k-points, spin-polarised): 2.2 h on 16 vCPUs (AMD EPYC).", "r²SCAN single point with Berry-phase polarisation, 106 runs (64 atoms, spin-polarised): from 2.4 min to 11 min (both of those: 60 k-points) on 16 vCPUs, summing to 12 h.", "HSE06 single point (64 atoms, 8 k-points, spin-polarised): 7.0 min on 16 vCPUs (AMD EPYC).", "HSE06 DFPT permittivity and Born charges with their ground state, unfinished (64 atoms, 8 k-points, spin-polarised): 20 h on 32 vCPUs (Intel Xeon).", "PBEsol+U single point, 3 runs (64 atoms, spin-polarised): from 45 s (10 k-points) to 2.2 min (40 k-points) on 16 vCPUs (AMD EPYC), summing to 4.2 min.", "PBEsol+U search for the lowest filling of the orbitals (64 atoms, 4 k-points, spin-polarised, light settings): 10 min on 16 vCPUs (AMD EPYC).", "PBEsol+U single point (64 atoms, 40 k-points, spin-polarised): 2.6 min on 16 vCPUs (AMD EPYC).", "PBEsol+U single point with band energies, 2 runs (64 atoms, 40 k-points, spin-polarised): 1.8 min (bands at 21 k-points) and 2.5 min (bands at 33 k-points) on 16 vCPUs (AMD EPYC).", "PBEsol+U DFPT permittivity and Born charges with their ground state (64 atoms, 24 k-points, spin-polarised): 4.3 h on 32 vCPUs (Intel Xeon).", "PBEsol+U relaxation (64 atoms, 10 k-points, spin-polarised, 6 steps): 3.6 min on 16 vCPUs (AMD EPYC).", "PBEsol+U single point with band energies, 2 runs (64 atoms, 40 k-points, spin-polarised): 2.4 min (bands at 20 k-points) and 3.0 min (bands at 33 k-points) on 16 vCPUs (AMD EPYC).", "PBEsol+U DFPT Γ-point phonons, permittivity and Born charges with their ground state (64 atoms, 24 k-points, spin-polarised): 15 h on 32 vCPUs (Intel Xeon).", "PBEsol+U single point with Berry-phase polarisation, 9 runs (64 atoms, 54 k-points, spin-polarised): 69 s to 15 min each on 16 vCPUs, summing to 47 min.", "Together these used 1508 vCPU-hours."]}}